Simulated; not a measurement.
{"formula": "Pd5Pt2Ag2", "space_group": "P-1", "property": "orbital make-up of the electronic states", "method": {"name": "r²SCAN, with Löwdin's projections of the states", "program": "our DFT code", "known_error": "In our tests on 61 crystals, our DFT code and VASP agreed within 0.05 eV on a centre and 1 point on a share nine times in ten, but another choice of orbitals often changes a share by 10 to 60% of itself, and typically moves a centre by 0.1 eV, or by 0.3 for an early metal's d and 0.7 for a metal's p."}, "notes": ["Our DFT code projects the states on free atoms' orbitals, made orthogonal by Löwdin's method, and our own script averages over energy, so counts and shares are approximate.", "A shell's centre is the mean energy of the middle 80% of its filled states, over all its element's atoms, and its marks are the means around their 10% and 90% points. Its count includes its share of the bonds, so a formally empty shell has one too.", "Energies are from the Fermi level, and states are counted down to −12 eV. A shell may have gaps between its marks, so its centre is a mean and needn't be a level. Weight in a distant band can pull a mark far out, and the centre too.", "Densities of states are of both spins, and are converged to about 5%, except beside narrow peaks and in dips. Those at the Fermi level are averaged over about 0.1 eV, so beside a steep edge they take in its tail.", "The rest of the states lies in shells that aren't named, such as most elements' outer s, or in no orbital, as between the atoms. Most metals' empty p shells aren't projected on, so their neighbours' counts and shares take in part of that weight.", "These states are calculated without spin–orbit coupling, which would split Pt 5d."], "caution": "The crystal's structure or ground state is in some doubt; see the notes after the results.", "structure": {"cell": {"a": 4.826, "b": 4.828, "c": 7.402, "alpha": 90.02, "beta": 108.62, "gamma": 119.9}, "sites": [["Pd", "1a", 0, 0, 0], ["Pd", "2i", 0.2275, 0.4514, 0.3331], ["Pd", "2i", 0.4441, 0.8857, 0.6677], ["Pt", "2i", 0.3315, 0.6699, 0.9997], ["Ag", "2i", 0.1078, 0.2199, 0.6647]], "relaxed_in": "r²SCAN", "starting_structure": "a calculated one from the Alexandria database"}, "values": {"filled_shells": {"Pd 4d": {"electrons_per_atom": 9.3, "centre_eV": -2.33, "lower_mark_eV": -4.7, "upper_mark_eV": -0.5}, "Pt 5d": {"electrons_per_atom": 9.0, "centre_eV": -2.87, "lower_mark_eV": -5.2, "upper_mark_eV": -0.5}, "Ag 4d": {"electrons_per_atom": 9.8, "centre_eV": -4.21, "lower_mark_eV": -5.4, "upper_mark_eV": -1.8}}, "states_at_the_fermi_level_per_eV_per_atom": 1.1, "mean_states_per_eV_per_atom_in_ranges_from_the_fermi_level": {"−1.5 to 0 eV": 1.64, "−0.3 to 0 eV": 1.54, "0 to 0.3 eV": 0.84, "0 to 1.5 eV": 0.38}, "shares_at_the_fermi_level_percent": {"Pd 4d": 61, "Pt 5d": 29, "Ag 4d": 3, "the rest": 7}, "states_at_the_fermi_level_per_eV_per_atom_of_its_element": {"Pd 4d": 1.2, "Pt 5d": 1.45, "Ag 4d": 0.16}}, "ground_state": {"method": "r²SCAN", "program": "our DFT code", "energy_above_hull_meV_per_atom": 34, "magnetic_order": "ferromagnetic", "kind_of_order_is_decided_in_this_method": false}, "notes_on_the_results": {"notes": ["Within 1.5 eV of the Fermi level the density of states, per eV and atom and averaged over about 0.1 eV, is highest (1.83) at −0.45 eV. Within 1.5 eV of the Fermi level it is lowest (0.24) at +1.25 eV.", "The remaining notes are on the crystal's structure and ground state.", "The magnetic order is undecided, since the lowest states are too close to rank with confidence. DFT often gives a metal weak moments that the real one lacks, so this one's may not be real.", "Spin–orbit coupling takes the ground state's largest spin moment from 0.26 to 0.08 μB."]}, "run_times": {"this_property": ["Our DFT code, r²SCAN single point with density of states (9 atoms, 405 k-points, 2,720-point k-mesh for the density of states, spin-polarised): 2.8 min on 16 vCPUs (AMD EPYC)."]}}